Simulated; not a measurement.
{"material": "amorphous Ga₂O₃", "defect": "Nb in place of Ga", "method": "These results are calculated by density functional theory, in the hybrid HSE06 unless a key names another functional. The film is modelled by 6 periodic cells, with no surface, which were chosen from 8 for a low energy and a wide gap. First the learned potential PET-MAD-S 1.6 quenched them from the melt at about 50 K/ps, with springs to keep hot anions from pairing. r²SCAN then aged each by keeping whichever of over 100 local disturbances lowered it, and r²SCAN+rVV10 relaxed it to zero stress. Plain r²SCAN then relaxed its atoms once more. Each site is a random Ga atom of a cell. The film only relaxes about the defect, and isn't melted or annealed with it, so an impurity that was there during growth may be bonded otherwise. Our plane-wave PAW DFT code relaxed each charge at fixed volume and spin, first in r²SCAN (500 eV) from distorted starts and from the neighbouring charges' structures, and then in HSE06 (450 eV) from the best of those, at the k-point (¼, ¼, ¼), with Γ too for the band edges. Spin–orbit coupling and zero-point motion are left out. Charged cells have Kumagai and Oba's correction, and vertical levels that of Gake et al., both in our own code, with the film's dielectric constants from perturbation theory in r²SCAN, at Γ in one to three of its cells.", "known_error": "In our tests, mostly on vacancies, H and main-group guests in oxides and nitrides, a site's thermodynamic level in HSE06 moved by 0.05 eV in VASP at the same structures (root mean square), by 0.2 in a cell four times as large, and by 0.2 with 60% more starts, which moved a mean of six sites by 0.1. Most hardly moved, and a few by 1 eV or more. Those starts moved HSE06's vertical levels by 0.4 eV, and formation energies in both HSE06 and r²SCAN by 0.2, apart from two sites in Si₃N₄. Where we compared them, HSE06's gaps of such cells lay from about 1.5 eV under measured ones (SiO₂ and AlN) to about 1 over (Nb₂O₅), so whether a level near an edge is in a real film's gap isn't settled.", "check_against_measurements": "In HSE06, eleven vertical levels in amorphous oxides were 0.9 eV from measured absorption, photoemission and detrapping energies (root mean square), which misses our bar of 0.6, though an absorption also has the attraction that these leave out. The error in a change was 1.2 eV, against 2.1 for predicting none. HSE06's thermodynamic levels in two silicate glasses failed against redox potentials in melts: under 80% of pairs were in order, and changes were worse than predicting none. A melt compensates each charge and these cells don't, and the errors follow the defect's charge, by about 1 eV for each unit.", "definitions": "A level is the Fermi level at which two relaxed charges are equal in energy, whatever barrier lies between them. A vertical level keeps the atoms of its first charge, and has no attraction between electron and hole. Each method's edges are its own highest filled and lowest empty levels of the same cell with nothing added. They can be tail states, and they and the film's own traps can lie on the miscoordinated atoms that a fast quench leaves. U is the level at which a charge gains an electron less that at which it loses one. It is given only at sites where every carrier is on or beside the defect, and the spin on the Nb changes in both steps with no bond between anions made or broken, so its mean needn't be the difference of the mean levels. A carrier counts as spread if under about half of it lies in a sphere of 15 atoms' volume. So small a cell can't hold a shallow, hydrogen-like state. A state with no unpaired electron is spin-restricted. Each method has its own state of each charge, which is the lowest that it found, except that one with a spread carrier has to be 0.7 eV lower to count, and one with a carrier trapped elsewhere 0.5 eV. Charges that weren't tried can be lower, as the film itself can trap further carriers. A bond is any contact within 0.45 Å of the covalent radii's sum that no third atom bridges at over 80°. Formation energies have the Fermi level at the method's own valence edge, and exchange atoms with bcc Nb and α-Ga. They leave out what the glass itself gained, where undoing the defect shows a gain. If the Nb held all the change, its formal valence would be the charge plus 3. An atom's spin or share is that in its Voronoi cell.", "charges_tried": ["+2", "+1", "0", "−1"], "site": "3 of 6", "place_angstrom": [9.23, 6.94, 7.1], "bonds_of_the_Ga_that_was_there_in_r2scan": "O at 1.82, O at 1.82, O at 1.83, O at 1.85 Å", "the_host_cells_atoms_by_number_of_bonds_in_r2scan": {"Ga": {"4": 22, "5": 18, "6": 2}, "O": {"2": 3, "3": 56, "4": 4}}, "structure_before_relaxing_made_from_the_r2scan_host": {"lattice_angstrom": [[10.806, -0.07, -0.035], [-0.07, 10.583, -0.112], [-0.035, -0.112, 10.745]], "positions_angstrom": {"Ga1": [9.25, 9.66, 7.67], "Ga2": [9.33, 4.71, 9.43], "Ga3": [7.07, 9.95, 10.01], "Ga4": [5.19, 6.93, 9.35], "Ga5": [2.98, 9.05, 2.95], "Ga6": [3.52, 6.32, 3.69], "Ga7": [4.7, 2.98, 5.58], "Ga8": [5.3, 7.41, 1.64], "Ga9": [4.58, 8.32, 5.96], "Ga10": [6.98, 2.64, 0.25], "Ga11": [6.96, 1.22, 7.16], "Ga12": [1.47, 4.55, 2.58], "Ga13": [0.19, 9.32, 2.29], "Ga14": [6.44, 6.15, 4.71], "Ga15": [2.56, 6.43, 0.53], "Ga16": [10.35, 1.29, 6.19], "Ga17": [8.07, 5.56, 0.99], "Ga18": [10.37, 1.89, 3.12], "Ga19": [6.03, 4.12, 8.46], "Ga20": [1.74, 10.31, -0.12], "Ga21": [2.32, 7.9, 8.3], "Ga22": [1.24, 3.4, 8.19], "Ga23": [3.61, 5.46, 6.91], "Ga24": [7.68, 8.98, 5.11], "Ga25": [8.5, 3.92, 6.48], "Ga26": [1.06, 5.81, 5.72], "Ga27": [9.66, 6.29, 3.71], "Ga28": [7.96, 0.65, 2.39], "Ga29": [4.7, 3.48, 2.39], "Ga30": [4.65, 10.1, 8.8], "Ga31": [5.39, 0.29, 4.36], "Ga32": [8.11, 8.37, 2.28], "Ga33": [7.47, 3.68, 3.42], "Ga34": [2.36, 1.11, 4.75], "Ga35": [1.15, 9.05, 5.66], "Ga36": [2.24, 0.47, 7.78], "Ga37": [9.81, 0.41, 0.25], "Ga38": [1.0, 3.13, 0.18], "Ga39": [4.85, 0.37, 1.41], "Ga40": [10.54, 7.56, 10.1], "Ga41": [3.93, 2.06, 10.05], "O42": [7.3, 3.02, 7.6], "O43": [4.03, 2.16, 1.29], "O44": [7.8, 7.31, 4.15], "O45": [8.97, 5.25, 7.72], "O46": [2.43, 10.4, 5.97], "O47": [5.88, 9.41, 5.22], "O48": [7.6, 4.71, 5.08], "O49": [1.52, 7.55, 6.65], "O50": [6.42, -0.01, 8.35], "O51": [4.71, 4.01, 7.12], "O52": [0.65, 1.14, 10.65], "O53": [0.64, 2.98, 2.08], "O54": [6.47, 5.82, 8.82], "O55": [2.88, 5.59, 5.24], "O56": [3.67, 0.01, 10.57], "O57": [6.49, 3.72, 1.75], "O58": [2.41, 3.07, 9.69], "O59": [0.94, 1.73, 7.51], "O60": [1.57, 7.26, 9.98], "O61": [0.52, 1.32, 4.57], "O62": [8.13, 8.39, 6.76], "O63": [10.63, 9.95, 6.46], "O64": [3.3, 4.61, 2.74], "O65": [6.13, 0.89, 2.8], "O66": [9.85, 7.72, 2.46], "O67": [3.65, 0.28, 3.68], "O68": [5.66, 8.67, 9.78], "O69": [8.1, 9.8, 3.56], "O70": [9.49, 6.14, 10.61], "O71": [8.54, 1.73, 0.84], "O72": [4.73, 9.13, 1.98], "O73": [5.32, 6.62, 6.1], "O74": [4.41, 6.54, 0.26], "O75": [7.93, 4.1, 10.45], "O76": [6.15, 0.88, 0.12], "O77": [3.61, 6.48, 8.43], "O78": [10.01, 7.96, 8.4], "O79": [10.68, 3.52, 9.43], "O80": [7.88, 9.71, 0.99], "O81": [1.64, 4.89, 7.27], "O82": [8.57, 0.55, 6.6], "O83": [5.33, 6.34, 3.2], "O84": [2.98, 2.71, 5.21], "O85": [10.66, 9.24, 0.26], "O86": [1.43, 5.0, 0.78], "O87": [1.9, 9.82, 1.63], "O88": [10.09, 0.29, 2.22], "O89": [3.86, 1.15, 8.33], "O90": [1.13, 9.03, 3.87], "O91": [0.55, 5.44, 3.86], "O92": [7.11, 7.12, 1.27], "O93": [5.56, 3.56, 4.05], "O94": [5.72, 1.45, 5.79], "O95": [3.53, 8.1, 4.49], "O96": [8.68, 5.05, 2.66], "O97": [2.68, 7.2, 2.23], "O98": [8.57, 2.17, 3.53], "O99": [9.99, 3.09, 6.06], "O100": [3.92, 8.87, 7.59], "O101": [8.78, 10.36, 9.31], "O102": [1.69, 9.66, 8.81], "O103": [5.48, 3.07, 9.85], "O104": [10.1, 6.5, 5.55], "Nb105": [9.23, 6.94, 7.1]}}, "gap_in_hse06_ev": 3.79, "gap_in_r2scan_ev": 2.62, "levels": [{"charges": "+2/+1", "above_valence_edge_in_hse06_ev": 3.12, "below_conduction_edge_in_hse06_ev": 0.67, "above_valence_edge_in_r2scan_ev": 2.46}, {"charges": "+1/0", "above_valence_edge_in_hse06_ev": 4.03, "below_conduction_edge_in_hse06_ev": -0.24, "above_valence_edge_in_r2scan_ev": 3.25, "notes_on_hse06": ["Here it lies above the conduction edge, so charge 0 is at best metastable."]}, {"charges": "0/−1", "above_valence_edge_in_hse06_ev": 4.02, "below_conduction_edge_in_hse06_ev": -0.23, "above_valence_edge_in_r2scan_ev": 3.06, "notes_on_hse06": ["Here it lies above the conduction edge, so charge −1 is at best metastable.", "Here a carrier lies mainly on the film's atoms beyond the defect's first neighbours at charge −1, in a trap that the film has anyway or that the defect made."]}, {"charges": "+1/−1", "above_valence_edge_in_hse06_ev": 4.03, "below_conduction_edge_in_hse06_ev": -0.24, "above_valence_edge_in_r2scan_ev": 3.15, "notes_on_hse06": ["Here it lies above the conduction edge, so charge −1 is at best metastable.", "Here a carrier lies mainly on the film's atoms beyond the defect's first neighbours at charge −1, in a trap that the film has anyway or that the defect made."]}], "vertical_levels": [{"from_charge": "+2", "to_charge": "+1", "above_valence_edge_in_hse06_ev": 4.11, "below_conduction_edge_in_hse06_ev": -0.32, "notes_on_hse06": ["Here it lies within the conduction band."]}, {"from_charge": "+1", "to_charge": "+2", "above_valence_edge_in_hse06_ev": 1.96, "below_conduction_edge_in_hse06_ev": 1.83}, {"from_charge": "0", "to_charge": "+1", "above_valence_edge_in_hse06_ev": 2.84, "below_conduction_edge_in_hse06_ev": 0.95}], "u_by_charge_in_hse06_ev": {"+1": 0.91}, "states_in_hse06": [{"charge": "+2", "unpaired_electrons": 0, "lowest_of_the_charges_tried_at_fermi_levels": "below 3.12 eV", "formation_energy_in_r2scan_ev": -5.51, "correction_included_in_hse06_ev": 0.79, "bonds_of_the_added_Nb": "O at 1.87, O at 1.93, O at 1.98, O at 2.06, O at 2.07, O at 2.16 Å", "unpaired_electrons_tried_in_either_method": [0], "starts": {"HSE06": 1, "r²SCAN": 7}, "largest_force_ev_per_angstrom": 0.028, "relaxed_positions_of_atoms_that_moved_over_0.15_angstrom": {"Ga1": [9.67, 9.4, 7.92], "Ga3": [7.4, 10.07, 9.91], "Ga4": [4.84, 7.21, 9.09], "Ga5": [3.08, 9.07, 3.12], "Ga6": [3.64, 6.26, 3.96], "Ga8": [5.19, 7.41, 1.79], "Ga9": [4.96, 8.41, 6.07], "Ga11": [7.02, 1.4, 7.08], "Ga14": [6.83, 6.33, 4.67], "Ga15": [2.58, 6.59, 0.59], "Ga17": [7.83, 5.42, 1.06], "Ga20": [1.86, 10.18, -0.12], "Ga21": [1.79, 7.63, 8.42], "Ga22": [0.7, 3.27, 8.06], "Ga23": [3.14, 5.07, 7.17], "Ga24": [7.94, 9.62, 5.25], "Ga25": [8.7, 4.28, 6.41], "Ga26": [0.89, 5.79, 5.74], "Ga27": [9.63, 5.95, 3.7], "Ga29": [4.65, 3.34, 2.36], "Ga30": [4.81, 10.37, 8.87], "Ga33": [7.37, 3.53, 3.43], "Ga34": [2.36, 1.15, 4.92], "Ga37": [10.05, 0.62, 0.16], "Ga38": [1.11, 3.26, 0.17], "Ga39": [4.91, 0.25, 1.31], "Ga40": [10.26, 7.57, 10.65], "Ga41": [3.79, 2.38, 9.98], "O42": [7.34, 3.18, 7.49], "O43": [4.01, 2.08, 1.12], "O44": [8.27, 7.23, 3.94], "O45": [8.62, 5.48, 7.93], "O47": [6.07, 9.55, 5.13], "O48": [7.43, 4.6, 5.05], "O49": [1.08, 7.5, 6.69], "O50": [6.57, 0.14, 8.32], "O52": [0.97, 1.22, 10.69], "O54": [6.19, 5.99, 8.69], "O55": [2.78, 5.63, 5.45], "O56": [3.84, -0.54, 10.56], "O58": [2.31, 3.3, 9.49], "O59": [0.83, 1.52, 7.64], "O60": [1.27, 7.18, 10.16], "O61": [0.5, 1.44, 4.66], "O62": [8.29, 8.59, 6.77], "O64": [3.37, 4.52, 2.98], "O66": [10.01, 7.82, 1.92], "O68": [6.85, 8.29, 9.27], "O69": [8.29, 9.75, 3.48], "O70": [9.3, 6.0, 10.79], "O72": [4.82, 9.18, 2.18], "O73": [6.32, 7.05, 6.32], "O74": [4.36, 6.98, 0.1], "O75": [7.67, 4.12, 10.32], "O76": [6.14, 0.76, -0.05], "O77": [3.27, 6.49, 8.35], "O78": [9.48, 7.8, 8.83], "O79": [10.53, 3.49, 9.59], "O81": [1.33, 4.81, 7.33], "O82": [8.45, 0.71, 6.13], "O83": [5.44, 6.37, 3.47], "O84": [2.91, 2.72, 5.54], "O85": [10.8, 9.46, 0.06], "O86": [1.72, 5.01, 0.84], "O87": [2.02, 9.62, 1.63], "O88": [10.23, 0.38, 2.15], "O89": [3.75, 1.16, 8.52], "O91": [0.69, 5.77, 3.72], "O92": [6.99, 7.05, 1.4], "O93": [5.51, 3.2, 3.98], "O94": [5.59, 1.43, 5.89], "O95": [3.69, 8.09, 4.78], "O96": [8.64, 4.81, 2.61], "O97": [3.1, 7.15, 2.35], "O99": [9.99, 3.04, 6.73], "O100": [4.54, 8.72, 7.9], "O101": [9.04, 10.62, 9.14], "O102": [1.69, 9.48, 8.75], "O104": [9.85, 5.55, 5.53], "Nb105": [7.68, 7.22, 7.99]}}, {"charge": "+1", "unpaired_electrons": 1, "carriers": "on or beside the defect", "lowest_of_the_charges_tried_at_fermi_levels": "above 3.12 eV", "formation_energy_in_r2scan_ev": -3.05, "correction_included_in_hse06_ev": 0.24, "bonds_of_the_added_Nb": "O at 1.94, O at 2.04, O at 2.05, O at 2.06, O at 2.14, O at 2.22 Å", "atoms_with_most_spin": [{"atom": "Nb105", "spin": 0.77}], "unpaired_electrons_tried_in_either_method": [1], "starts": {"HSE06": 1, "r²SCAN": 14}, "largest_force_ev_per_angstrom": 0.025, "relaxed_positions_of_atoms_that_moved_over_0.15_angstrom": {"Ga1": [9.57, 9.4, 7.85], "Ga3": [7.31, 9.97, 9.91], "Ga4": [4.95, 7.23, 9.14], "Ga5": [3.07, 9.06, 3.11], "Ga6": [3.6, 6.25, 3.92], "Ga8": [5.19, 7.39, 1.78], "Ga9": [4.88, 8.4, 6.05], "Ga11": [7.0, 1.38, 7.08], "Ga14": [6.74, 6.33, 4.69], "Ga17": [7.9, 5.49, 1.08], "Ga20": [1.85, 10.17, -0.11], "Ga21": [1.98, 7.71, 8.36], "Ga22": [0.65, 3.3, 8.0], "Ga23": [3.17, 5.09, 7.17], "Ga24": [7.87, 9.57, 5.22], "Ga25": [8.74, 4.37, 6.36], "Ga26": [0.9, 5.81, 5.71], "Ga29": [4.66, 3.33, 2.36], "Ga30": [4.75, 10.32, 8.81], "Ga34": [2.33, 1.14, 4.9], "Ga37": [9.98, 0.5, 0.2], "Ga39": [4.91, 0.25, 1.29], "Ga40": [10.35, 7.51, 10.38], "Ga41": [3.83, 2.38, 9.98], "O42": [7.36, 3.13, 7.5], "O43": [4.01, 2.07, 1.12], "O44": [8.1, 7.36, 4.05], "O45": [8.68, 5.41, 7.93], "O47": [6.0, 9.55, 5.12], "O48": [7.41, 4.63, 5.08], "O49": [1.19, 7.52, 6.68], "O50": [6.52, 0.11, 8.3], "O52": [0.89, 1.13, 10.66], "O54": [6.22, 5.92, 8.72], "O55": [2.82, 5.62, 5.44], "O56": [3.83, -0.54, 10.55], "O58": [2.31, 3.24, 9.52], "O59": [0.77, 1.54, 7.62], "O60": [1.37, 7.2, 10.07], "O62": [8.22, 8.6, 6.74], "O64": [3.34, 4.5, 2.92], "O66": [9.95, 7.73, 2.31], "O68": [6.63, 8.26, 9.33], "O69": [8.22, 9.84, 3.48], "O70": [9.4, 6.02, 10.8], "O72": [4.81, 9.17, 2.16], "O73": [6.15, 7.03, 6.3], "O74": [4.38, 6.92, 0.12], "O75": [7.74, 4.15, 10.41], "O76": [6.17, 0.77, -0.02], "O77": [3.37, 6.46, 8.37], "O78": [9.53, 7.79, 8.73], "O79": [10.53, 3.46, 9.56], "O81": [1.35, 4.82, 7.31], "O82": [8.43, 0.67, 6.14], "O83": [5.4, 6.34, 3.42], "O84": [2.89, 2.72, 5.5], "O86": [1.65, 5.01, 0.81], "O87": [2.0, 9.62, 1.64], "O88": [10.23, 0.34, 2.16], "O89": [3.73, 1.17, 8.52], "O91": [0.71, 5.73, 3.74], "O92": [7.01, 7.09, 1.4], "O93": [5.51, 3.25, 4.0], "O94": [5.57, 1.43, 5.88], "O95": [3.64, 8.08, 4.72], "O97": [3.05, 7.15, 2.32], "O99": [10.01, 3.08, 6.61], "O100": [4.37, 8.73, 7.86], "O101": [8.98, 10.53, 9.19], "O104": [9.85, 5.73, 5.5], "Nb105": [7.64, 7.18, 7.94]}}, {"charge": "0", "unpaired_electrons": 2, "carriers": "on or beside the defect", "formation_energy_in_r2scan_ev": 0.19, "bonds_of_the_added_Nb": "O at 2.00, O at 2.06, O at 2.11, O at 2.19, O at 2.31, O at 2.36 Å", "atoms_with_most_spin": [{"atom": "Nb105", "spin": 1.52}], "unpaired_electrons_tried_in_either_method": [0, 2], "starts": {"HSE06": 1, "r²SCAN": 17}, "largest_force_ev_per_angstrom": 0.021, "relaxed_positions_of_atoms_that_moved_over_0.15_angstrom": {"Ga1": [9.54, 9.38, 7.82], "Ga3": [7.23, 9.94, 9.88], "Ga6": [3.56, 6.23, 3.88], "Ga8": [5.25, 7.35, 1.82], "Ga9": [4.77, 8.38, 6.01], "Ga11": [6.98, 1.33, 7.03], "Ga14": [6.69, 6.35, 4.76], "Ga16": [10.22, 1.23, 6.13], "Ga19": [6.11, 4.04, 8.33], "Ga20": [1.83, 10.16, -0.14], "Ga22": [0.61, 3.32, 7.9], "Ga23": [3.23, 5.12, 7.19], "Ga24": [7.84, 9.51, 5.2], "Ga25": [8.76, 4.38, 6.33], "Ga29": [4.65, 3.3, 2.36], "Ga37": [9.94, 0.44, 0.19], "Ga39": [4.9, 0.21, 1.26], "Ga41": [3.89, 2.31, 9.98], "O42": [7.38, 3.08, 7.46], "O43": [4.01, 2.02, 1.13], "O44": [8.04, 7.4, 4.11], "O45": [8.8, 5.34, 7.92], "O47": [5.96, 9.5, 5.1], "O48": [7.43, 4.65, 5.07], "O49": [1.32, 7.56, 6.68], "O52": [0.84, 1.1, 10.65], "O55": [2.87, 5.61, 5.45], "O56": [3.82, -0.6, 10.51], "O58": [2.39, 3.23, 9.58], "O59": [0.76, 1.56, 7.56], "O62": [8.13, 8.7, 6.79], "O63": [10.49, 9.9, 6.35], "O64": [3.32, 4.5, 2.86], "O68": [6.27, 8.37, 9.23], "O70": [9.55, 6.04, 10.79], "O73": [5.95, 6.97, 6.33], "O76": [6.18, 0.78, 0.0], "O78": [9.62, 7.74, 8.63], "O79": [10.57, 3.43, 9.5], "O81": [1.4, 4.84, 7.32], "O82": [8.4, 0.68, 6.06], "O83": [5.38, 6.31, 3.42], "O84": [2.86, 2.72, 5.41], "O87": [1.98, 9.66, 1.62], "O89": [3.76, 1.14, 8.52], "O91": [0.71, 5.69, 3.77], "O93": [5.49, 3.29, 4.0], "O94": [5.53, 1.41, 5.85], "O95": [3.59, 8.06, 4.64], "O97": [2.92, 7.14, 2.32], "O99": [10.03, 3.09, 6.5], "O101": [8.93, 10.46, 9.19], "O104": [9.88, 5.82, 5.54], "Nb105": [7.68, 7.07, 7.86]}}, {"charge": "−1", "unpaired_electrons": 1, "carriers": "some trapped elsewhere in the film", "formation_energy_in_r2scan_ev": 3.25, "correction_included_in_hse06_ev": 0.05, "bonds_of_the_added_Nb": "O at 1.93, O at 1.95, O at 2.04, O at 2.12, O at 2.22, O at 2.23 Å", "shortest_new_or_shortened_unbridged_contacts_between_the_films_cations": ["Ga1–Ga40 at 2.38 Å"], "atoms_with_most_spin": [{"atom": "Nb105", "spin": 0.78}], "trapped_pairs": [{"what": "a pair of electrons", "mainly_on": [{"atom": "Ga1", "share": 0.24, "from_the_added_atom_angstrom": 3.2, "bonds": "O at 1.87, O at 1.99, O at 2.06, Ga at 2.38 Å"}, {"atom": "Ga40", "share": 0.23, "from_the_added_atom_angstrom": 3.3, "bonds": "O at 1.86, O at 1.87, O at 1.94, Ga at 2.38 Å"}, {"atom": "O78", "share": 0.11, "from_the_added_atom_angstrom": 1.9, "bonds": "Ga at 1.94, Nb at 1.95, Ga at 1.95 Å"}]}], "other_minima": [{"uncorrected_energy_over_this_in_hse06_ev": 0.5, "unpaired_electrons": 1, "carriers": "some spread over the cell"}, {"uncorrected_energy_over_this_in_hse06_ev": 0.53, "unpaired_electrons": 3, "carriers": "some away from the defect"}, {"uncorrected_energy_over_this_in_hse06_ev": 0.66, "unpaired_electrons": 1, "carriers": "on or beside the defect"}], "unpaired_electrons_tried_in_either_method": [1, 3], "starts": {"HSE06": 5, "r²SCAN": 18}, "largest_force_ev_per_angstrom": 0.022, "relaxed_positions_of_atoms_that_moved_over_0.15_angstrom": {"Ga1": [9.81, 9.16, 7.95], "Ga3": [7.41, 9.94, 9.94], "Ga4": [4.71, 6.68, 9.45], "Ga6": [3.52, 6.23, 3.84], "Ga8": [5.29, 7.31, 1.8], "Ga14": [6.64, 6.34, 4.74], "Ga15": [2.49, 6.6, 0.63], "Ga16": [10.14, 1.17, 6.14], "Ga19": [6.04, 3.94, 8.39], "Ga20": [1.85, 9.84, -0.19], "Ga22": [0.45, 3.3, 7.82], "Ga23": [3.15, 4.97, 7.13], "Ga24": [7.9, 9.41, 5.32], "Ga25": [8.74, 4.53, 6.35], "Ga29": [4.65, 3.3, 2.36], "Ga37": [10.03, 0.54, 0.16], "Ga38": [1.09, 3.16, 0.04], "Ga39": [4.96, 0.19, 1.27], "Ga40": [9.92, 7.8, 9.89], "O43": [4.05, 1.98, 1.19], "O44": [8.01, 7.41, 4.18], "O45": [8.54, 5.55, 7.9], "O46": [2.27, 10.46, 6.03], "O48": [7.4, 4.66, 5.08], "O49": [1.26, 7.55, 6.63], "O52": [0.88, 1.15, 10.62], "O54": [6.13, 5.7, 8.84], "O55": [2.85, 5.61, 5.42], "O56": [3.81, -0.49, 10.53], "O58": [2.47, 3.2, 9.61], "O59": [0.72, 1.56, 7.51], "O60": [2.02, 7.74, 10.12], "O61": [0.43, 1.48, 4.61], "O62": [8.17, 8.45, 6.91], "O63": [10.36, 9.82, 6.29], "O68": [5.62, 8.23, 9.18], "O69": [8.24, 9.87, 3.59], "O73": [5.89, 6.94, 6.31], "O74": [4.39, 6.4, 0.43], "O76": [6.26, 0.74, 0.01], "O77": [3.31, 6.32, 8.34], "O78": [8.03, 8.12, 9.63], "O81": [1.31, 4.76, 7.21], "O82": [8.35, 0.6, 6.14], "O83": [5.35, 6.3, 3.4], "O84": [2.89, 2.71, 5.41], "O89": [3.84, 1.07, 8.47], "O91": [0.69, 5.66, 3.76], "O92": [7.1, 7.09, 1.45], "O93": [5.5, 3.28, 4.01], "O94": [5.56, 1.35, 5.89], "O97": [2.78, 7.16, 2.37], "O99": [9.86, 3.09, 6.51], "O100": [3.8, 8.89, 7.49], "O101": [9.05, 10.55, 9.16], "O102": [1.5, 9.68, 8.66], "O104": [9.88, 5.84, 5.54], "Nb105": [7.18, 7.28, 8.09]}}]}